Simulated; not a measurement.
{"material": "amorphous Si₀.₈Hf₀.₂O₂ on monolayer WSe₂", "family": "amorphous insulators on monolayer channels", "design": {"channel": "WSe2", "host": "Si", "guest": "Hf", "share": 0.2, "nitrogen": 0}, "what": "one periodic stack of amorphous Si₀.₈Hf₀.₂O₂ and monolayer WSe₂, with two interfaces", "formula": "Hf9W12H8O94Se24Si36", "method": "A stack is periodic, with one perfect trigonal prismatic sheet of 12 formula units between the two faces of a film of the insulator. The film was melted and quenched alone by the learned potential PET-MAD, with every mass set to 25 u, and four hydrogens on each face, which extra anions balance (two H₂O in an oxide). Restraints kept it within 21 Å, the anions apart, and each hydrogen on an anion near its face. That potential, with D3's dispersion, laid the sheet on the film and set the stack's height. Then r²SCAN+rVV10 relaxed its atoms for up to about eight steps at Γ, and r²SCAN at one other k-point lined up the sheet and the film's middle by the potentials at their atoms. The insulator's edges are medians over 6 cells of the glass alone, which PET-MAD quenched and r²SCAN relaxed. They are from PBE0 with 1/ε∞ of exact exchange, in one snapshot of PET-MAD's zero-point and 300 K vibrations. The sheet is cut from the 2H crystal, as r²SCAN+rVV10 relaxes that. Its edges are the free sheet's in HSE06, each moved as spin–orbit coupling moves r²SCAN's. The code is our DFT code, but for the crystal, the spin–orbit shifts and the glass's ε∞, which are VASP's.", "check_against_measurements": {"summary": "This method failed its check, against 20 barriers for holes by photoemission on MoS₂ and WS₂ of one or more layers. A change of insulator was 1.31 eV off (root mean square), where 0.5 was allowed and predicting no change gives 1.28. The values were 1.0 eV off, and the worst, one each of TiO₂ and ZnO, 2.5 eV. Three changes of channel on silica were 0.95 eV off, against 0.57. Six conduction edges by internal photoemission were from 0.4 eV too low to 1.4 eV too high. These figures are from before hydrogen was tethered to the anions in the melt. The channel's gap, which the barrier for electrons subtracts, is unchecked, as are the density, the permittivity and the bonds.", "properties": {}}, "caveats": ["The barriers rest on the dipoles of the film's faces, which the potential and the assumed amount of hydrogen set, and the standard errors leave that out. The potential feels no long-range field, and nothing keeps a film unpolarised. So a stack's barriers are for the film's middle, between faces whose own can differ by 2 eV. An insulator that is grown on a sheet may meet it quite differently, and its screening of the sheet's gap isn't included.", "A stack has a gap if r²SCAN gives it over 0.3 eV at its one k-point. The others are averaged in, and the mean is unsound if they are the majority.", "By our own rule, a cell is partly crystallised if its cations' strongest Bragg peak is over half a perfect crystal's. Glassy ones have 0.15 to 0.4 of it, and some lie between.", "The hybrid's gaps of these glasses can miss those of real films by about 2 eV either way. Silica's is 9.9 eV against a measured 8.9 (Afanas'ev and Stesmans, 2000).", "The quick quench leaves defects in some films, such as molecules of water, or silicon with under four anions."], "against_photoemission": "This very pair wasn't compared. In the check's SiO₂ on multilayer WSe₂, the insulator's conduction edge over the channel's valence edge is 0.41 eV below one group's measured value. This design may miss by another amount.", "this_stack": {"electron_barrier_ev": 2.347, "hole_barrier_ev": 4.846, "r2scan_gap_at_one_k_point_ev": 2.288}, "mean_of_all_stacks": {"electron_barrier_ev": 2.256, "hole_barrier_ev": 4.937, "percent_with_a_gap": 93.75}, "partly_crystallised": false, "strongest_bragg_peak_of_the_cations": 0.226, "closest_pair_across_without_hydrogen": {"atoms": "Se–O", "angstrom": 2.98}, "hydrogens_on_no_anion": 0, "oxygens_with_two_or_more_hydrogens": 1, "silicons_with_under_four_anions": 0, "quench_ps": 13.8, "structure_from_learned_potential": {"lattice_angstrom": [[11.424, 0.0, 0.0], [-5.712, 9.894, 0.0], [0.0, 0.0, 28.795]], "sites_fractional": [["W", 0.1523, 0.6416, 0.0611], ["Se", 0.8202, 0.3093, 0.0029], ["Se", 0.8205, 0.3103, 0.1186], ["W", 0.3211, 0.9768, 0.0605], ["Se", 0.9871, 0.6423, 0.0025], ["Se", 0.9862, 0.6437, 0.1183], ["W", 0.1535, 0.1433, 0.06], ["Se", 0.8187, 0.8095, 0.0029], ["Se", 0.8212, 0.8105, 0.118], ["W", 0.3201, 0.4771, 0.0609], ["Se", 0.9864, 0.1431, 0.0026], ["Se", 0.9875, 0.1429, 0.1181], ["W", 0.4871, 0.8104, 0.0618], ["Se", 0.1536, 0.4763, 0.003], ["Se", 0.1531, 0.4759, 0.1189], ["W", 0.488, 0.3107, 0.0604], ["Se", 0.155, 0.9766, 0.0025], ["Se", 0.1527, 0.975, 0.1169], ["W", 0.6536, 0.6432, 0.0609], ["Se", 0.3212, 0.3112, 0.0027], ["Se", 0.3206, 0.3098, 0.1177], ["W", 0.8198, 0.9769, 0.0606], ["Se", 0.4871, 0.6449, 0.0039], ["Se", 0.4871, 0.6432, 0.119], ["W", 0.6537, 0.1437, 0.061], ["Se", 0.3196, 0.8077, 0.0043], ["Se", 0.3192, 0.8102, 0.1188], ["W", 0.8205, 0.4764, 0.0605], ["Se", 0.4878, 0.1437, 0.003], ["Se", 0.4864, 0.1437, 0.1183], ["W", 0.9863, 0.809, 0.0598], ["Se", 0.6545, 0.4775, 0.0027], ["Se", 0.6541, 0.4766, 0.1184], ["W", 0.9869, 0.3098, 0.0607], ["Se", 0.6523, 0.9763, 0.0033], ["Se", 0.6543, 0.9778, 0.1189], ["Si", 0.9693, 0.555, 0.7618], ["O", 0.5269, 0.1243, 0.6008], ["O", 0.5672, 0.695, 0.3316], ["O", 0.4247, 0.2081, 0.6862], ["O", 0.8649, 0.4252, 0.7311], ["O", 0.0352, 0.436, 0.4982], ["O", 0.3348, 0.463, 0.238], ["Si", 0.5291, 0.0301, 0.3346], ["O", 0.646, 0.0825, 0.8688], ["O", 0.1641, 0.6551, 0.6799], ["Hf", 0.136, 0.8145, 0.6902], ["O", 0.096, 0.3625, 0.6931], ["Si", 0.8931, 0.4015, 0.3913], ["O", 0.6649, 0.5451, 0.3995], ["O", 0.4053, 0.7512, 0.3852], ["O", 0.2858, 0.09, 0.2852], ["O", 0.9869, 0.9052, 0.9015], ["O", 0.0297, 0.6628, 0.501], ["O", 0.499, 0.8906, 0.308], ["O", 0.0303, 0.9182, 0.2672], ["O", 0.7379, 0.6496, 0.6267], ["O", 0.9075, 0.5202, 0.8142], ["Hf", 0.7536, 0.0192, 0.7165], ["O", 0.0952, 0.2225, 0.3723], ["Si", 0.587, 0.5675, 0.8519], ["O", 0.304, 0.4045, 0.3253], ["O", 0.8038, 0.4793, 0.5432], ["Si", 0.2097, 0.3279, 0.7112], ["O", 0.4985, 0.4275, 0.6372], ["O", 0.2769, 0.3932, 0.5056], ["O", 0.0235, 0.9683, 0.7981], ["Si", 0.8818, 0.7795, 0.6114], ["O", 0.9147, 0.747, 0.5599], ["O", 0.638, 0.5731, 0.7098], ["Si", 0.4278, 0.9787, 0.4952], ["Si", 0.8941, 0.0625, 0.5928], ["O", 0.5635, 0.9386, 0.688], ["O", 0.9306, 0.5219, 0.4274], ["O", 0.1029, 0.1677, 0.2845], ["O", 0.9181, 0.98, 0.3372], ["O", 0.4412, 0.904, 0.8243], ["O", 0.4045, 0.9484, 0.9122], ["O", 0.6785, 0.38, 0.465], ["O", 0.8212, 0.0094, 0.8453], ["O", 0.4042, 0.6315, 0.4625], ["O", 0.4488, 0.1371, 0.8545], ["Si", 0.8851, 0.634, 0.5219], ["O", 0.539, 0.406, 0.8501], ["Si", 0.6849, 0.059, 0.5304], ["O", 0.1053, 0.4225, 0.2735], ["Si", 0.8076, 0.3726, 0.8355], ["Hf", 0.5033, 0.0651, 0.6651], ["Si", 0.3741, 0.2763, 0.6446], ["O", 0.7098, 0.4158, 0.6622], ["O", 0.7004, 0.065, 0.7771], ["O", 0.2678, 0.8135, 0.7471], ["Si", 0.8011, 0.3553, 0.6823], ["O", 0.3866, 0.013, 0.3538], ["Si", 0.6658, 0.5148, 0.4541], ["O", 0.3473, 0.0325, 0.5283], ["Si", 0.34, 0.713, 0.4369], ["O", 0.5241, 0.9594, 0.5326], ["Si", 0.2243, 0.6579, 0.7306], ["Si", 0.7603, 0.1043, 0.8309], ["O", 0.664, 0.3038, 0.8069], ["O", 0.8653, 0.7306, 0.3279], ["O", 0.1793, 0.6143, 0.4346], ["Si", 0.2785, 0.0588, 0.3411], ["O", 0.3278, 0.6358, 0.301], ["Si", 0.3621, 0.13, 0.7368], ["Si", 0.9819, 0.8844, 0.322], ["O", 0.1191, 0.3931, 0.5992], ["O", 0.5248, 0.4905, 0.4753], ["O", 0.5403, 0.5902, 0.9033], ["Si", 0.9657, 0.3643, 0.3022], ["Si", 0.4327, 0.1529, 0.5662], ["O", 0.4548, 0.0596, 0.7401], ["O", 0.9997, 0.8047, 0.6468], ["O", 0.7341, 0.0274, 0.4812], ["Si", 0.5153, 0.2726, 0.8225], ["O", 0.1841, 0.1175, 0.2052], ["Hf", 0.4708, 0.8894, 0.7581], ["O", 0.7867, 0.3927, 0.8904], ["O", 0.2359, 0.26, 0.6648], ["O", 0.3226, 0.4017, 0.4156], ["O", 0.7289, 0.2216, 0.5212], ["O", 0.7173, 0.191, 0.6892], ["Si", 0.1524, 0.0732, 0.2587], ["O", 0.1229, 0.937, 0.3514], ["Hf", 0.6958, 0.1285, 0.4346], ["O", 0.9265, 0.0108, 0.7219], ["Si", 0.0201, 0.3291, 0.6432], ["O", 0.6451, 0.4333, 0.3024], ["O", 0.8641, 0.2667, 0.8311], ["Si", 0.7013, 0.3302, 0.311], ["O", 0.3772, 0.6842, 0.7375], ["Hf", 0.1036, 0.3385, 0.5345], ["O", 0.7464, 0.0373, 0.5772], ["O", 0.1115, 0.5499, 0.7652], ["Si", 0.4544, 0.7432, 0.3326], ["O", 0.3508, 0.8385, 0.4666], ["O", 0.3116, 0.1976, 0.368], ["Si", 0.6508, 0.5191, 0.6596], ["Si", 0.2655, 0.48, 0.2852], ["O", 0.9076, 0.2041, 0.3135], ["O", 0.8383, 0.3714, 0.2799], ["Si", 0.0468, 0.5593, 0.4669], ["O", 0.3503, 0.4504, 0.7264], ["Si", 0.0009, 0.1413, 0.3281], ["O", 0.9973, 0.144, 0.551], ["O", 0.9161, 0.3853, 0.6438], ["O", 0.1942, 0.0276, 0.7308], ["O", 0.0056, 0.4487, 0.3504], ["O", 0.6316, 0.0436, 0.3749], ["O", 0.7458, 0.6823, 0.8475], ["Hf", 0.8847, 0.879, 0.8455], ["Hf", 0.5181, 0.621, 0.7439], ["Si", 0.3817, 0.4792, 0.4649], ["O", 0.471, 0.9824, 0.2132], ["O", 0.4094, 0.2377, 0.779], ["O", 0.3352, 0.1879, 0.5975], ["Si", 0.2598, 0.307, 0.371], ["O", 0.9947, 0.6957, 0.7413], ["O", 0.5188, 0.0954, 0.4583], ["O", 0.7899, 0.6402, 0.4809], ["O", 0.6358, 0.8323, 0.7467], ["O", 0.8782, 0.2758, 0.4205], ["Si", 0.4834, 0.0169, 0.8641], ["Hf", 0.673, 0.5993, 0.3363], ["O", 0.9319, 0.1602, 0.6392], ["O", 0.8732, 0.918, 0.6082], ["Si", 0.065, 0.0528, 0.7505], ["O", 0.5405, 0.2914, 0.5403], ["O", 0.1463, 0.2167, 0.7529], ["O", 0.3106, 0.9415, 0.6599], ["O", 0.5101, 0.5925, 0.81], ["O", 0.595, 0.1685, 0.3026], ["Si", 0.6879, 0.3404, 0.5192], ["O", 0.7467, 0.3487, 0.3659], ["H", 0.4879, 0.0636, 0.2291], ["H", 0.471, 0.9254, 0.238], ["H", 0.234, 0.214, 0.2003], ["H", 0.3293, 0.5095, 0.2109], ["H", 0.4614, 0.5131, 0.9157], ["H", 0.081, 0.9591, 0.9088], ["H", 0.8016, 0.4808, 0.8982], ["H", 0.3823, 0.8562, 0.9167]]}, "structure_after_r2scan": {"lattice_angstrom": [[11.424, 0.0, 0.0], [-5.712, 9.894, 0.0], [0.0, 0.0, 28.795]], "sites_fractional": [["W", 0.0844, 0.6091, 0.0613], ["Se", 0.7508, 0.2747, 0.0034], ["Se", 0.7516, 0.2761, 0.1196], ["W", 0.253, 0.9433, 0.0618], ["Se", 0.9176, 0.6084, 0.0029], ["Se", 0.9177, 0.6089, 0.1192], ["W", 0.084, 0.1093, 0.0615], ["Se", 0.751, 0.7761, 0.0029], ["Se", 0.7513, 0.7754, 0.1193], ["W", 0.2507, 0.4439, 0.061], ["Se", 0.9178, 0.1089, 0.0032], ["Se", 0.918, 0.1091, 0.1197], ["W", 0.4185, 0.7768, 0.0617], ["Se", 0.0836, 0.4423, 0.0031], ["Se", 0.0842, 0.4429, 0.1194], ["W", 0.419, 0.2763, 0.0614], ["Se", 0.0863, 0.9429, 0.0045], ["Se", 0.0827, 0.9402, 0.1187], ["W", 0.5852, 0.6093, 0.0612], ["Se", 0.2515, 0.2763, 0.0034], ["Se", 0.2518, 0.2783, 0.1182], ["W", 0.7517, 0.9424, 0.0615], ["Se", 0.418, 0.6102, 0.0036], ["Se", 0.4183, 0.6096, 0.1192], ["W", 0.5845, 0.1094, 0.0618], ["Se", 0.2515, 0.7761, 0.0038], ["Se", 0.2511, 0.7756, 0.1197], ["W", 0.7514, 0.4421, 0.0612], ["Se", 0.4188, 0.1104, 0.0037], ["Se", 0.4184, 0.11, 0.12], ["W", 0.9166, 0.7744, 0.0609], ["Se", 0.5849, 0.4424, 0.0031], ["Se", 0.5855, 0.443, 0.1194], ["W", 0.9178, 0.2755, 0.0614], ["Se", 0.5856, 0.9433, 0.0037], ["Se", 0.5854, 0.9429, 0.1197], ["Si", 0.9838, 0.5616, 0.7613], ["O", 0.5455, 0.1328, 0.6009], ["O", 0.5905, 0.7061, 0.3324], ["O", 0.4406, 0.2174, 0.6864], ["O", 0.8822, 0.432, 0.7301], ["O", 0.048, 0.4393, 0.499], ["O", 0.3686, 0.4836, 0.238], ["Si", 0.5544, 0.044, 0.335], ["O", 0.6571, 0.0896, 0.8695], ["O", 0.1823, 0.6652, 0.6796], ["Hf", 0.1518, 0.823, 0.69], ["O", 0.1122, 0.3723, 0.6911], ["Si", 0.9224, 0.4138, 0.3902], ["O", 0.6841, 0.5489, 0.3988], ["O", 0.4262, 0.7608, 0.3854], ["O", 0.3065, 0.0947, 0.2853], ["O", 0.9927, 0.9156, 0.8987], ["O", 0.0508, 0.6694, 0.5015], ["O", 0.5265, 0.9042, 0.3094], ["O", 0.0498, 0.9211, 0.2697], ["O", 0.7552, 0.6582, 0.6256], ["O", 0.9213, 0.527, 0.8134], ["Hf", 0.7649, 0.0253, 0.7178], ["O", 0.1217, 0.2354, 0.3705], ["Si", 0.6013, 0.5771, 0.8509], ["O", 0.3301, 0.418, 0.324], ["O", 0.8216, 0.4877, 0.5433], ["Si", 0.2251, 0.3369, 0.7095], ["O", 0.5153, 0.4359, 0.6363], ["O", 0.2984, 0.4063, 0.5044], ["O", 0.0355, 0.9768, 0.7964], ["Si", 0.8995, 0.7876, 0.6104], ["O", 0.9335, 0.7551, 0.5591], ["O", 0.6534, 0.5833, 0.7088], ["Si", 0.4458, 0.987, 0.4949], ["Si", 0.915, 0.0715, 0.5907], ["O", 0.5763, 0.9461, 0.689], ["O", 0.957, 0.534, 0.4265], ["O", 0.1259, 0.1738, 0.2828], ["O", 0.9414, 0.9923, 0.3378], ["O", 0.4524, 0.9126, 0.8252], ["O", 0.4144, 0.9542, 0.9133], ["O", 0.7012, 0.3851, 0.4644], ["O", 0.8308, 0.0153, 0.8432], ["O", 0.4353, 0.6452, 0.4622], ["O", 0.4619, 0.1456, 0.8553], ["Si", 0.9057, 0.6415, 0.5215], ["O", 0.5523, 0.4153, 0.8509], ["Si", 0.704, 0.0671, 0.5285], ["O", 0.1327, 0.4349, 0.2722], ["Si", 0.8204, 0.3807, 0.8355], ["Hf", 0.5183, 0.0733, 0.6655], ["Si", 0.3911, 0.2848, 0.6442], ["O", 0.7263, 0.4248, 0.6617], ["O", 0.7083, 0.0726, 0.7773], ["O", 0.2814, 0.822, 0.7475], ["Si", 0.8173, 0.3631, 0.6813], ["O", 0.4107, 0.0246, 0.3539], ["Si", 0.687, 0.5201, 0.4532], ["O", 0.3644, 0.0382, 0.529], ["Si", 0.3642, 0.7218, 0.4374], ["O", 0.5436, 0.9684, 0.532], ["Si", 0.2399, 0.6669, 0.7308], ["Si", 0.77, 0.1117, 0.8311], ["O", 0.6765, 0.3126, 0.807], ["O", 0.8878, 0.7415, 0.3324], ["O", 0.2041, 0.6167, 0.4375], ["Si", 0.3023, 0.0703, 0.3414], ["O", 0.3517, 0.6498, 0.3013], ["Si", 0.3767, 0.1393, 0.7372], ["Si", 0.0046, 0.895, 0.3246], ["O", 0.1379, 0.4047, 0.5973], ["O", 0.5466, 0.4951, 0.4752], ["O", 0.5652, 0.6151, 0.9013], ["Si", 0.9931, 0.377, 0.3008], ["Si", 0.4507, 0.1601, 0.5661], ["O", 0.4679, 0.0675, 0.7402], ["O", 0.0164, 0.8127, 0.6462], ["O", 0.7515, 0.042, 0.4781], ["Si", 0.5282, 0.2815, 0.8237], ["O", 0.2011, 0.1037, 0.2042], ["Hf", 0.4835, 0.8987, 0.7596], ["O", 0.8001, 0.3993, 0.8902], ["O", 0.2517, 0.268, 0.6635], ["O", 0.3474, 0.4156, 0.4144], ["O", 0.7479, 0.2305, 0.5216], ["O", 0.7331, 0.1989, 0.6888], ["Si", 0.1717, 0.0742, 0.2584], ["O", 0.1469, 0.9514, 0.3538], ["Hf", 0.7168, 0.1537, 0.4348], ["O", 0.9418, 0.0232, 0.7202], ["Si", 0.0373, 0.339, 0.641], ["O", 0.6723, 0.4468, 0.3023], ["O", 0.8756, 0.2736, 0.8307], ["Si", 0.7281, 0.3427, 0.3105], ["O", 0.3925, 0.6937, 0.7384], ["Hf", 0.1247, 0.347, 0.5333], ["O", 0.7673, 0.0438, 0.5744], ["O", 0.1266, 0.5577, 0.7649], ["Si", 0.4784, 0.7555, 0.3331], ["O", 0.3711, 0.8463, 0.4665], ["O", 0.3395, 0.2126, 0.3668], ["Si", 0.6674, 0.5282, 0.6589], ["Si", 0.2933, 0.4954, 0.284], ["O", 0.9341, 0.2168, 0.3122], ["O", 0.8651, 0.385, 0.2795], ["Si", 0.068, 0.5658, 0.4674], ["O", 0.366, 0.4601, 0.7241], ["Si", 0.0262, 0.1525, 0.3267], ["O", 0.0191, 0.1524, 0.5488], ["O", 0.9309, 0.3923, 0.6421], ["O", 0.2089, 0.037, 0.7298], ["O", 0.034, 0.4614, 0.3493], ["O", 0.6548, 0.0611, 0.3766], ["O", 0.7596, 0.6885, 0.8426], ["Hf", 0.8953, 0.886, 0.8438], ["Hf", 0.5325, 0.6294, 0.7434], ["Si", 0.4065, 0.4904, 0.4641], ["O", 0.4134, 0.9513, 0.2186], ["O", 0.4229, 0.2459, 0.7795], ["O", 0.3537, 0.1959, 0.5972], ["Si", 0.2858, 0.3206, 0.3696], ["O", 0.0103, 0.7025, 0.7404], ["O", 0.534, 0.106, 0.4588], ["O", 0.8118, 0.6458, 0.4797], ["O", 0.6523, 0.8405, 0.7472], ["O", 0.9065, 0.2885, 0.4198], ["Si", 0.4941, 0.0241, 0.8658], ["Hf", 0.6958, 0.6099, 0.3364], ["O", 0.9527, 0.1713, 0.6362], ["O", 0.8933, 0.9271, 0.6068], ["Si", 0.0791, 0.0625, 0.7493], ["O", 0.5583, 0.2983, 0.5397], ["O", 0.1621, 0.2267, 0.7515], ["O", 0.3265, 0.9504, 0.6597], ["O", 0.5189, 0.5951, 0.8087], ["O", 0.6207, 0.1817, 0.303], ["Si", 0.7068, 0.3484, 0.5196], ["O", 0.7745, 0.3606, 0.3656], ["H", 0.4088, 0.0235, 0.2343], ["H", 0.4353, 0.9074, 0.243], ["H", 0.2427, 0.1967, 0.194], ["H", 0.3675, 0.5291, 0.21], ["H", 0.4802, 0.5521, 0.9153], ["H", 0.0384, 0.9318, 0.9282], ["H", 0.8166, 0.4868, 0.8999], ["H", 0.3891, 0.861, 0.9176]]}, "definitions": "The barrier for holes is the channel's valence edge less the insulator's, and that for electrons is the insulator's conduction edge less the channel's. By our own rule, the glass's valence edge passes over one filled level for every 20 anions, which in oxides usually puts it 0.2 to 0.7 eV under the highest, and with nitrogen can put it further. Its conduction edge passes over up to as many empty levels that are spread over fewer than ten atoms.", "run_times": ["r²SCAN and HSE06 on the channel in our DFT code, 2 runs (3 to 12 atoms): 24 to 45 s each on 16 vCPUs (AMD EPYC, Intel Xeon).", "melt, quench and vibrations of the glass with PET-MAD, 6 runs (105 atoms): 878 to 936 s each on 4 vCPUs (Intel Xeon).", "r²SCAN relaxation of the glass in our DFT code, 6 runs (105 atoms): 92 to 231 s each on 16 vCPUs (AMD EPYC, Intel Xeon).", "levels of the glass in our DFT code, once with HSE06 and twice with dielectric-dependent PBE0, 6 runs (105 atoms): 227 to 608 s each on 16 vCPUs (AMD EPYC, Intel Xeon).", "melt and quench of the film with PET-MAD, 16 runs (147 atoms): 2,229 to 2,864 s each on 4 vCPUs (AMD EPYC).", "relaxation of the sheet on the film with PET-MAD and D3, 16 runs (183 atoms): 374 to 1,262 s each on 4 vCPUs (AMD EPYC).", "r²SCAN+rVV10 relaxation of the stack in our DFT code, 16 runs (183 atoms): 107 to 355 s each on 16 vCPUs (AMD EPYC, Intel Xeon)."]}